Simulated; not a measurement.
{"formula": "Sc2S3", "space_group": "R-3c", "property": "orbital make-up of the electronic states", "method": {"name": "r²SCAN, with Löwdin's projections of the states", "program": "our DFT code", "known_error": "In our tests on 61 crystals, our DFT code and VASP agreed within 0.05 eV on a centre and 1 point on a share nine times in ten, but another choice of orbitals often changes a share by 10 to 60% of itself, and typically moves a centre by 0.1 eV, or by 0.3 for an early metal's d and 0.7 for a metal's p."}, "notes": ["Our DFT code projects the states on free atoms' orbitals, made orthogonal by Löwdin's method, and our own script averages over energy, so counts and shares are approximate.", "A shell's centre is the mean energy of the middle 80% of its filled states, over all its element's atoms, and its marks are the means around their 10% and 90% points. Its count includes its share of the bonds, so a formally empty shell has one too.", "Energies are from the valence-band top, and states are counted down to −17 eV. A shell may have gaps between its marks, so its centre is a mean and needn't be a level. Weight in a distant band can pull a mark far out, and the centre too.", "The shares of the highest filled and the lowest empty state are means over any states that are degenerate with them. Those within 0.3 eV can differ, since a flatter band nearby can outweigh that state.", "The rest of the states lies in shells that aren't named, such as most elements' outer s, or in no orbital, as between the atoms. Most metals' empty p shells aren't projected on, so their neighbours' counts and shares take in part of that weight.", "The d shell of Sc is wide enough to take in part of the neighbours' states, so its weight in the filled states can be too high.", "The remaining notes are on the crystal's structure and ground state.", "The gap in r²SCAN is typically 20 to 30% too narrow, by our tests."], "caution": "The crystal's structure or ground state is in some doubt; see the notes after the results.", "values": {"filled_shells": {"Sc 3d": {"electrons_per_atom": 1.6, "centre_eV": null, "lower_mark_eV": null, "upper_mark_eV": -1.0}, "S 3p": {"electrons_per_atom": 4.8, "centre_eV": -2.13, "lower_mark_eV": -3.7, "upper_mark_eV": -0.7}}, "shares_within_0.3_eV_of_the_valence_band_top_percent": {"S 3p": 91, "Sc 3d": 7, "the rest": 2}, "shares_within_0.3_eV_of_the_conduction_band_bottom_percent": {"Sc 3d": 90, "S 3p": 5, "the rest": 5}, "shares_of_the_highest_filled_state_percent": {"S 3p": 94, "Sc 3d": 4, "the rest": 2}, "shares_of_the_lowest_empty_state_percent": {"Sc 3d": 92, "S 3p": 2, "the rest": 6}}, "structure": {"cell": {"a": 6.452, "c": 17.621}, "sites": [["Sc", "12c", 0, 0, 0.1537], ["S", "18e", 0.3087, 0, 0.25]], "relaxed_in": "r²SCAN", "starting_structure": "a calculated one from the Alexandria database"}, "ground_state": {"method": "r²SCAN", "program": "our DFT code", "energy_above_hull_meV_per_atom": 37, "magnetic_order": "none"}, "notes_on_the_results": {"notes": ["Part of Sc 3d lies far down, among the s bands, which pull its lower mark down to −9.1 eV, and can pull its centre too, which comes out at −2.75 eV, so neither is given as a value.", "The remaining notes are on the crystal's structure and ground state.", "The crystal lies 37 meV per atom above another structure of this formula, one from the Materials Project in space group Fddd."]}, "run_times": {"this_property": ["Our DFT code, r²SCAN single point with density of states (10 atoms, 5×5×5 k-mesh, 11×11×11 k-mesh for the density of states): 13 s on 16 vCPUs (AMD EPYC)."]}}